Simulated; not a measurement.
{"formula": "PtS2", "space_group": "P-3m1", "property": "relaxed structure and ground state", "method": {"name": "BEEF-vdW", "program": "VASP 6.6.1", "in_general": "The crystal is relaxed with density functional theory in VASP, a plane-wave PAW code, using BEEF-vdW, a nonlocal van der Waals functional that was trained on molecules, solids and surfaces, with spin. DFT starts from a learned potential's guess (PET-MAD or PET-OMat) where that lies near the starting structure, and from the starting structure too where the guess goes far. A few collinear magnetic orders are tried wherever a moment survives, and the relaxation keeps the starting symmetry unless such an order lowers it. All this is at 0 K, for perfectly ordered crystals, without zero-point energy, spin–orbit coupling or a Hubbard U. VASP gives the energies, forces and stresses, and our own optimiser moves the atoms and the cell, with the stress corrected for the finite cutoff."}, "values": {"volume_Å3_per_atom": 21.74, "density_g_per_cm3": 6.6, "formation_energy_eV_per_atom": -0.321, "band_gap_eV": 1.22, "least_direct_gap_eV": 1.33, "magnetic_order": "none"}, "structure": {"cell": {"a": 3.584, "c": 5.862}, "sites": [["Pt", "1a", 0, 0, 0], ["S", "2d", "1/3", "2/3", 0.2124]], "relaxed_in": "BEEF-vdW", "starting_structure": "a measured one from the Crystallography Open Database", "before_relaxation": {"space_group": "P-3m1", "cell": {"a": 3.537, "c": 5.019}, "sites": [["Pt", "1a", 0, 0, 0], ["S", "2d", "1/3", "2/3", 0.25]]}}, "measured": ["Measured at an unlisted temperature: a = 3.537 Å and c = 5.019 Å (Zeitschrift für Physikalische Chemie, Abteilung B: Chemie der Elementarprozesse, Aufbau der Materie 2, 349, 1929; COD 1541044). Cells that old were often given in kX units, and so may be 0.2% too short. The relaxed volume is 19.9% larger. In the measured cell, the relaxed fractional coordinates put every atom within 0.19 Å of its measured place."], "notes_on_the_results": {"notes": ["Relaxed PtS₂: space group P-3m1, 3 atoms in the primitive cell, 21.74 Å³ per atom, 6.60 g/cm³", "Neighbours: Pt has 6 S at 2.41 Å [PtS₆ octahedron, angles 84 to 96°]. S has 3 Pt at 2.41 Å. The shortest Pt–Pt distance is 3.58 Å.", "The strongest bonds, judged by their lengths, form layers, and the shortest contact between those is S–S at 3.96 Å.", "Formation energy: −0.321 eV per atom, from fcc Pt (space group Fm-3m, ferromagnetic in BEEF-vdW, unlike the real metal) and orthorhombic S₈ (space group Fddd).", "Magnetism: no moments survive from a start with parallel spins.", "Band gap (BEEF-vdW): 1.22 eV, indirect, from a point near k = (0, 0.18, 0.19) to a point near k = (0.01, 0.26, 0.32). At their nearest, the two edges' k-points lie 0.21 Å⁻¹ apart. The least direct gap is 1.33 eV, at a point near k = (0, 0.25, 0.29). Here k is in the reciprocal axes of the conventional cell."]}, "run_times": {"this_calculation": ["VASP, BEEF-vdW single point (3 atoms, 100 k-points, spin-polarised, light settings): 46 s on 16 vCPUs (AMD EPYC).", "The learned potential PET-OMat, finite-difference Hessian to precondition DFT's relaxation, 3 runs (3 atoms): 9 to 10 s each on 4 vCPUs (AMD EPYC), summing to 28 s.", "VASP, BEEF-vdW relaxation, 3 runs (3 atoms): from 41 s (100 k-points, 3 steps) to 61 s (375 k-points, 3 steps) on 16 vCPUs (AMD EPYC), summing to 2.6 min.", "VASP, BEEF-vdW single point with band energies (3 atoms, 196 k-points, bands at 200 k-points): 40 s on 16 vCPUs (AMD EPYC).", "Together these used 67 vCPU-minutes."]}}